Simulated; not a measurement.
{"formula": "Ta2Ni3Ir3", "space_group": "Pmmm", "property": "optical response and colour of a metal", "method": {"name": "r²SCAN", "program": "dft", "known_error": "In our tests on 21 metals, its reflectance near 633 nm missed the measured one by 4 percentage points in the median, but by 19 to 28 in copper, TiN and AuAl₂, and in an earlier test by 38 in VN."}, "notes": ["The spectrum is that of independent particles, without local fields or spin–orbit coupling. The free electrons' damping isn't calculated, but taken as 0.1 eV. The transitions between bands are smeared by 0.1 eV, and their lifetimes, which would smooth peaks and dips, are left out.", "A reflectance is a flat surface's at normal incidence, and the colour is that of its mirror reflection in daylight. They and ε are means over polarisations. The film is free-standing and has that mean ε, and the sunlight is AM1.5G. The sphere is far smaller than the wavelength, and a value for a range is a mean over photon energy. The dip is the lowest clear local minimum from 390 to 750 nm, and its place is only rough.", "The lowest plasmon is taken as the first energy at which ε₁ rises through zero with an ε₂ under 2, or under 5 if that zero is sharp. The strongest peak of energy loss can lie far higher. Over 8 eV ε₁ often grazes zero, so the plasmon can be many eV wide, and another zero could have counted. Its energy hasn't been tested against measurement."], "values": {"unscreened_plasma_energy_of_free_electrons_eV": 3.48, "least_unscreened_plasma_energy_over_polarisations_eV": 3.36, "polarisation_of_plasmon_and_onset": "none, as they are those of the mean ε", "lowest_plasmon_eV": 16.15, "interband_onset_eV": null, "reflectance_percent": {"450 nm": 61, "550 nm": 60, "633 nm": 61, "650 nm": 61}, "permittivity_at_633_nm": {"ε1": 15, "ε2": 42}, "dip_in_reflectance": {"wavelength_nm": 400, "reflectance_percent": 57}, "interband_ε2": {"0.5 eV": 58, "0.75 eV": 46, "1 eV": 36, "1.25 eV": 29, "1.5 eV": 30, "2 eV": 40, "3 eV": 26, "5 eV": 10}, "colour_CIELAB": {"L*": 82, "a*": 0, "b*": 0, "C*": 0}, "sunlight_absorbed_by_an_opaque_piece_percent": 40, "daylight_through_a_10_nm_film_percent": 10, "width_of_hyperbolic_range_eV": 0.0, "absorption_of_a_small_sphere_in_water_um2_per_um3": {"400 to 700 nm": 7.4, "700 to 1350 nm": 2.9}, "mean_interband_ε2_from_800_to_2500_nm": 39}, "structure": {"cell": {"a": 3.711, "b": 3.823, "c": 7.635}, "sites": [["Ta", "2q", 0, 0, 0.2451], ["Ni", "1b", 0.5, 0, 0], ["Ni", "1e", 0, 0.5, 0], ["Ni", "1g", 0, 0.5, 0.5], ["Ir", "1d", 0.5, 0, 0.5], ["Ir", "2t", 0.5, 0.5, 0.2416]], "relaxed_in": "r²SCAN", "starting_structure": "a calculated one from the Alexandria database"}, "ground_state": {"method": "r²SCAN", "program": "dft", "energy_above_hull_meV_per_atom": 33, "magnetic_order": "none"}, "notes_on_the_results": {"notes": ["The free electrons' plasma energy is 3.48 eV (3.5 along a, 3.6 along b and 3.4 along c). The mean ε₁ first rises through zero at 0.38 eV, but with an ε₂ of 65 that is too damped to count as a plasmon. The lowest zero that is sharp, or has little loss, is the plasmon at 16.15 eV.", "Up to 8 eV, the mean ε₂ of the transitions between bands has local peaks of 59 at 0.6 eV and 41 at 2.0 eV. It is already over 1 at 0.3 eV, the lowest energy that is looked at, so no onset is given. A clear window, in which it stays under 1 just above the plasmon, is looked for only where the plasmon lies under 5 eV.", "At 633 nm, depending on the polarisation, it reflects 64% along a, 61% along b and 58% along c, a contrast of 6 points.", "The absorption of a small sphere of it in water has no strong, clear peak between 0.5 and 5 eV, but rises to 43 μm² per μm³ by 5 eV. The sphere's plasmon needs ε₁ near −3.5 and a small ε₂.", "From 2.52 eV to 3.50 eV, ε₁ is negative for one polarisation and positive for another, and that is the widest of several such stretches. But to count as hyperbolic it has to be larger in size than ε₂ in both, and no such range is 0.05 eV wide. Within that stretch it comes nearest at 2.80 eV, where ε is −9.6 + 38i along a, −0.71 + 26i along b and 4.4 + 26i along c."]}, "run_times": {"this_property": ["r²SCAN single point with independent-particle optics (8 atoms, 512 k-points, 142 bands, k·p interpolation between the k-points): 2.9 min on 4 vCPUs (AMD EPYC)."]}}